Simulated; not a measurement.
{"formula": "Rb2ScGaBr6", "space_group": "R-3", "property": "refractive index and optical absorption", "method": {"name": "r²SCAN+rVV10 by independent particles, moved to HSE06's gap, without excitons, local fields, phonons or spin–orbit coupling", "program": "dft", "known_error": "In our tests on 54 crystals with direct gaps over 1.2 eV, it missed the refractive index measured below the gap by 3% on average, while Abbe numbers were about a quarter too high, and absorption near the edge was often only half the measured."}, "notes": ["The onsets share the error of HSE06's gap. In our tests on 31 oxides and halides of Zn, Cd, Ga, In, Ge, Sn or Sb, HSE06's gap was nearly always narrower than the measured one, by 0.55 eV on average.", "Coordinates of k are in the reciprocal axes of the conventional cell.", "The remaining notes are on the crystal's structure and ground state.", "The gap of a halide in r²SCAN+rVV10 is typically 25 to 35% too narrow, by our tests."], "structure": {"cell": {"a": 7.987, "c": 18.179}, "sites": [["Rb", "6c", 0, 0, 0.251], ["Sc", "3a", 0, 0, 0], ["Ga", "3b", 0, 0, 0.5], ["Br", "18f", 0.0297, 0.4442, 0.7496]], "relaxed_in": "r²SCAN+rVV10", "starting_structure": "a calculated one from the Open Quantum Materials Database"}, "values": {"refractive_index_at_long_wavelengths": 1.93, "electronic_permittivity": 3.73, "refractive_index_at_589_nm": 2.02, "refractive_index_at_589_nm_by_polarisation": {"across c": 2.03, "along c": 1.99}, "birefringence_at_long_wavelengths": 0.034, "birefringence_at_589_nm": 0.038, "abbe_number": 14, "onset_of_direct_absorption_at_1_per_μm_eV": 3.36, "onset_above_band_gap_eV": 0.01, "onset_of_direct_absorption_at_10_per_μm_eV": 3.56, "direct_absorption_at_589_nm_per_μm": 0, "efficiency_of_an_ideal_solar_cell_0.5_μm_thick_by_direct_absorption_percent": 1.9}, "ground_state": {"method": "r²SCAN+rVV10", "program": "dft", "energy_above_hull_meV_per_atom": 60, "magnetic_order": "none"}, "notes_on_the_results": {"notes": ["Every transition is moved up by 0.76 eV, which makes the least direct gap 3.35 eV, as in HSE06. That is also its band gap.", "The transition across r²SCAN+rVV10's least direct gap, at the zone-boundary point k = (0.5, 0, 0.5), is weak: its Kane energy 2|p|²/m is 0.73 eV, as a mean over polarisations (0.49 across c and 1.2 along c). The first transition at that point whose mean Kane energy is 1 eV or more lies 0.79 eV higher.", "The polarisations' onsets lie close together: their spread, from where one reaches 1 per μm to where all do, is 0.02 eV.", "Up to 10 eV, the mean ε₂, smoothed by 0.1 eV, has 5 peaks, of which the lowest in energy and the most prominent are 2.0 at 3.7 eV, 4.1 at 4.8 eV, 3.5 at 7.1 eV and 4.1 at 9.3 eV."]}, "run_times": {"this_property": ["HSE06 single point with band energies (10 atoms, 3×3×3 k-mesh, bands at 3 k-points): 17 s on 16 vCPUs (Intel Xeon).", "r²SCAN+rVV10 single point with independent-particle optics (10 atoms, 4×4×4 k-mesh, 105 bands, k·p interpolation between the k-points): 28 s on 4 vCPUs (AMD EPYC).", "r²SCAN+rVV10 single point with independent-particle optics (10 atoms, 4×4×4 k-mesh, 1 k-point for the optics, 29 empty bands): 36 s on 4 vCPUs (Intel Xeon).", "Together these used 8.8 vCPU-minutes."]}}